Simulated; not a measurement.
{"formula": "BaRhIn2", "space_group": "Cmcm", "property": "electron–phonon coupling and superconductivity", "method": {"name": "Harmonic phonons and their coupling to the electrons by linear response in r²SCAN, without spin–orbit coupling, and then the isotropic Eliashberg equations, with an assumed μ* of 0.13, the conventional value (arXiv:cond-mat/9604124), which we take at the phonons' root mean square energy", "program": "dft", "known_error": "In our tests on 39 superconductors it gave 0.3 to 5.5 times the measured transition temperature, and typically 1.3 times, on 20 its λ was typically 1.5 times the value inferred from experiment, and a few metals that hardly superconduct, or don't, got transitions of up to 12 K."}, "notes": ["The mesh of phonons stands for a supercell 12 Å wide. The electrons' smearing of 0.4 eV, with which the phonons were calculated, can hide a weak charge-density wave. For the sums over the Fermi surface, the phonons and their coupling were interpolated onto a much denser mesh.", "A transition temperature of zero means that none was found down to 0.1 K.", "Our own script gets the gap at 0 K, which is Δ and not 2Δ, from the isotropic transition by Mitrović's fit, the coherence length from that gap, and the penetration depth from λ and the plasma energy, as means over directions for a crystal without defects."], "caution": "Some of these results are doubtful; see the notes after them.", "structure": {"cell": {"a": 4.514, "b": 11.519, "c": 8.041}, "sites": [["Ba", "4c", 0, 0.0491, 0.25], ["Rh", "4c", 0, 0.7852, 0.25], ["In", "8f", 0, 0.3321, 0.0555]], "relaxed_in": "r²SCAN", "starting_structure": "a calculated one from the Materials Project"}, "values": {"electron_phonon_coupling_lambda": 0.38, "lambda_by_the_element_that_moves": {"Ba": 0.11, "Rh": 0.09, "In": 0.18}, "three_lowest_branches_share_of_lambda_percent": 26, "most_strongly_coupled_share_of_the_zone_that_gives_half_of_lambda_percent": 44, "superconducting_temperature_K": 0.11, "superconducting_temperature_at_other_mu_star_K": {"0.10": 0.29, "0.16": 0}, "superconducting_temperature_anisotropic_K": 0.14, "superconducting_temperature_by_mcmillans_formula_K": 0.13, "superconducting_temperature_by_allen_and_dynes_formula_K": 0.13, "superconducting_gap_meV": 0.017, "london_penetration_depth_nm": 60, "coherence_length_nm": 5300, "sommerfeld_coefficient_with_phonon_enhancement_mJ_per_K2_per_mol_of_formula_units": 5.7, "states_of_both_spins_at_fermi_level_per_eV_per_atom": 0.44, "plasma_energy_eV": 3.9, "root_mean_square_fermi_speed_1e6_m_per_s": 0.59, "coupling_weighted_logarithmic_mean_phonon_energy_meV": 9.4, "coupling_weighted_root_mean_square_phonon_energy_meV": 11, "lambda_times_mean_square_phonon_energy_meV2": 48, "phonon_energy_below_which_half_of_lambda_lies_meV": 10, "highest_phonon_energy_meV": 20}, "ground_state": {"method": "r²SCAN", "program": "dft", "energy_above_hull_meV_per_atom": 0, "magnetic_order": "none"}, "notes_on_the_results": {"notes": ["The anisotropic transition temperature is from equations that let the gap vary over the Fermi surface, and follow the density of states away from the Fermi level. At a quarter of that temperature, the middle 90% of the states at the Fermi level have gaps of 0.014 to 0.028 meV, a spread of 70% of their mean. With a transition under 1 K, that spread is unsure, and isn't among the values.", "With an eighth of the points on the mesh for the Fermi surface, λ comes out 1% higher, and the transition within 0.1 K. The full mesh's density of states is within 3% of the converged one. The phonons' own mesh wasn't refined. At q = (0, 0, 0.5), q = (0, 1, 0), q = (0.5, 0.5, 0) and q = (0.5, 0.5, 0.5) in the reciprocal axes of the cell that is given, where a distortion would double the primitive cell, the phonons are merely interpolated, so an instability there could be missed."]}, "run_times": {"this_property": ["r²SCAN single point, 2 runs (8 atoms): 11 s (48 k-points) and 26 s (480 k-points) on 4 vCPUs (AMD EPYC).", "r²SCAN relaxation (8 atoms, 240 k-points, 5 steps): 13 s on 16 vCPUs (AMD EPYC).", "r²SCAN DFPT electron–phonon coupling with its ground state, Boltzmann resistivity and Eliashberg equations (8 atoms, 162 k-points, 6-point q-mesh, 3,072-point fine k- and q-mesh): 27 min on 60 vCPUs (AMD EPYC).", "Together these used 27 vCPU-hours."]}}